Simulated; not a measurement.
{"formula": "C20H18CdN2O10", "space_group": "P-1", "property": "refractive index and optical absorption", "method": {"name": "r²SCAN+rVV10 by independent particles, moved to HSE06's gap, without excitons, local fields, phonons or spin–orbit coupling", "program": "dft", "known_error": "In our tests on 54 crystals with direct gaps over 1.2 eV, it missed the refractive index measured below the gap by 3% on average, while Abbe numbers were about a quarter too high, and absorption near the edge was often only half the measured."}, "notes": ["Local fields would lower the index and the absorption most for light polarised perpendicular to its layers. In our tests on four layered semiconductors, that index less the one within the layers was 0.2 to 0.6 too high, so a large birefringence may be half the real one, and a small one many times too small or of the wrong sign.", "The onsets share the error of HSE06's gap. In our tests on 150 semiconductors to which it gave 1 to 4 eV, HSE06 missed the measured gap by 0.3 eV on average, and was up to about 1 eV too narrow in ionic ones.", "Coordinates of k are in the reciprocal axes of the conventional cell.", "The remaining notes are on the crystal's structure and ground state.", "The gap in r²SCAN+rVV10 is typically 20 to 30% too narrow, by our tests."], "structure": {"cell": {"a": 7.815, "b": 8.058, "c": 8.281, "alpha": 84.93, "beta": 71.61, "gamma": 86.08}, "sites": [["N", "2i", 0.4489, 0.7743, 0.6341], ["H", "2i", 0.0658, 0.5992, 0.6165], ["H", "2i", 0.0991, 0.6517, 0.3964], ["H", "2i", 0.2042, 0.3175, 0.703], ["H", "2i", 0.2995, 0.1711, -0.0298], ["H", "2i", 0.3007, 1.0117, 0.0946], ["H", "2i", 0.3419, 0.5198, 0.1814], ["H", "2i", 0.3299, 0.8495, 0.6653], ["H", "2i", 0.3933, 0.6851, 0.8855], ["H", "2i", 0.4909, 0.1402, 0.6194], ["Cd", "1a", 0, 0, 0], ["C", "2i", 0.0426, 0.6076, 0.0325], ["C", "2i", 0.0533, 0.9709, 0.5983], ["C", "2i", 0.0846, 0.5481, 0.4935], ["C", "2i", 0.1283, 0.4435, 0.9842], ["C", "2i", 0.129, 0.9856, 0.4113], ["C", "2i", 0.2506, 0.4352, 0.4485], ["C", "2i", 0.2909, 0.324, 0.5723], ["C", "2i", 0.3662, 0.4355, 0.2815], ["C", "2i", 0.4447, 0.2225, 0.5291], ["C", "2i", 0.4857, 0.6743, 0.758], ["O", "2i", 0.0954, 0.7365, 0.0738], ["O", "2i", 0.1211, 0.9341, 0.717], ["O", "2i", 0.2872, 0.0486, 0.9818], ["O", "2i", 0.2821, 0.3779, 0.9632], ["O", "2i", 0.2827, 0.9681, 0.308]], "relaxed_in": "r²SCAN+rVV10", "starting_structure": "a measured one from the Crystallography Open Database"}, "values": {"refractive_index_at_long_wavelengths": 1.77, "electronic_permittivity": 3.14, "refractive_index_at_589_nm": 1.82, "refractive_index_at_589_nm_by_polarisation": {"at 26° from b": 1.67, "at 14° from c": 1.82, "at 31° from a": 1.96}, "birefringence_at_long_wavelengths": 0.259, "birefringence_at_589_nm": 0.283, "abbe_number": 20, "onset_of_direct_absorption_at_1_per_μm_eV": 3.62, "onset_above_band_gap_eV": 0.54, "onset_of_direct_absorption_at_10_per_μm_eV": 4.57, "direct_absorption_at_589_nm_per_μm": 0, "efficiency_of_an_ideal_solar_cell_0.5_μm_thick_by_direct_absorption_percent": 1.3}, "ground_state": {"method": "r²SCAN+rVV10", "program": "dft", "energy_above_hull_meV_per_atom": 238, "magnetic_order": "none"}, "notes_on_the_results": {"notes": ["Every transition is moved up by 1.19 eV, which makes the least direct gap 3.18 eV, as in HSE06. The band gap in HSE06 is 3.08 eV, and without phonons nothing is absorbed between the two.", "The transition across r²SCAN+rVV10's least direct gap, at a point near k = (0.29, 0.11, 0.12), is forbidden or nearly so: its Kane energy 2|p|²/m is under 0.01 eV. The first transition at that point whose mean Kane energy is 1 eV or more lies 2.07 eV higher.", "Direct absorption that is under 1 per μm, but can still matter in a thick piece, begins at the least direct gap of 3.18 eV.", "Some polarisation reaches 1 per μm at 3.21 eV, and each has done so by 4.14 eV. But they don't all reach it at once until 4.39 eV.", "Up to 10 eV, the mean ε₂, smoothed, has peaks of 4.5 at 5.3 eV, 3.6 at 6.1 eV, 2.5 at 6.9 eV and 1.7 at 8.5 eV.", "Sunlight (AM1.5G) offers 1.5 mA/cm² above the band gap of 3.08 eV, of which a film 500 nm thick on a mirror, with no reflection at its front, absorbs 0.5 by direct transitions. With only the radiative loss of a perfect absorber with that gap, a film's efficiency would be 1.3%."]}, "run_times": {"this_property": ["HSE06 single point with band energies (51 atoms, 3×3×3 k-mesh, bands at 8 k-points): 50 s on 32 vCPUs (AMD EPYC).", "r²SCAN+rVV10 single point with independent-particle optics, 2 runs (51 atoms, 36 k-points): 29 s (1 k-point for the optics, 66 empty bands) and 5.3 min (121 empty bands) on 16 vCPUs (AMD EPYC).", "Together these used 2.0 vCPU-hours."]}}